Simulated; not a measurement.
{"formula": "Ca2Ir7Al12", "space_group": "P-6", "property": "relaxed structure and formation energy", "method": {"name": "r²SCAN", "program": "our DFT code", "known_error": "On alloys and other crystals with few anions or none in our tests, it missed measured formation enthalpies by 0.05 eV per atom and volumes by 1.5% on average. Its competing phases and elements may have used any of our builds. Put on one zero, their energies agreed within 0.13 meV per atom in nine of ten, but about one magnetic run in fifty ended in another state."}, "notes": ["A learned potential took the relaxation's first steps, and DFT finished it. No distortion of lower symmetry was looked for, except any that an order of spins or orbitals brings, so the crystal may be unstable against one.", "The values with spin–orbit coupling rest on a further run, with no atom moved. All the others leave it out. In our tests on six compounds, our DFT code and VASP differed by 0.01 eV per atom on average in the coupling's effect on the formation energy.", "The hull is built from a list of measured and predicted phases of these elements, in the same method. Most of those were relaxed by a learned potential and then loosely by DFT, which in a few left the potential's cell as it was.", "In our tests the cohesive energies of 22 transition metals missed by 0.4 eV per atom on average, and a compound carries its elements' errors in proportion.", "The states at the Fermi level are averaged over about 0.1 eV.", "A label such as Ca1 counts that element's sites, in the structure's order.", "The formation energy is relative to fcc Ca, fcc Ir and fcc Al.", "Our list of phases has no other structure of this formula, so none was compared."], "values": {"formation_energy_eV_per_atom": -0.844, "energy_above_hull_meV_per_atom": 56, "cohesive_energy_eV_per_atom": 5.47, "band_gap_eV": 0.0, "states_at_fermi_level_per_eV_per_atom": 0.33, "unenhanced_sommerfeld_coefficient_mJ_per_K2_per_mol_of_atoms": 0.77, "density_g_per_cm3": 8.5, "volume_Å3_per_atom": 16.27, "magnetic_order": "none", "formation_energy_with_spin_orbit_eV_per_atom": -0.829, "band_gap_with_spin_orbit_eV": 0.0, "states_at_fermi_level_with_spin_orbit_per_eV_per_atom": 0.34, "dimensions_of_bonding": 3, "is_polar": false, "nearest_neighbours_Å": {"Ir–Al": 2.45, "Ca–Al": 3.08}, "neighbours": {"Ca1": "12 Al (3 at 3.24, 6 at 3.35 and 3 at 3.41 Å) and 6 Ir at 3.28 Å", "Ca2": "9 Al (6 at 3.08 and 3 at 3.54 Å) and 6 Ir at 3.40 Å", "Ir1": "9 Al (3 at 2.45 and 6 at 2.62 Å) and 3 Ir at 3.03 Å [distorted anticuboctahedron]", "Ir2": "8 Al at 2.49 to 2.95 Å, 1 Ir at 3.03 Å and 2 Ca at 3.40 Å", "Ir3": "7 Al at 2.49 to 2.68 Å and 2 Ca at 3.28 Å", "Al1": "4 Ir (1 at 2.49, 2 at 2.55 and 1 at 2.59 Å), 3 Al (2 at 2.77 and 1 at 2.85 Å) and 3 Ca (2 at 3.08 and 1 at 3.41 Å)", "Al2": "5 Ir (4 at 2.45 to 2.62 and 1 at 2.95 Å), 7 Al at 2.78 to 3.18 Å and 1 Ca at 3.24 Å", "Al3": "4 Ir (1 at 2.55, 1 at 2.68 and 2 at 2.72 Å), 5 Al (1 at 2.74, 2 at 2.77 and 2 at 2.79 Å) and 3 Ca (2 at 3.35 and 1 at 3.54 Å)", "Al4": "5 Ir (1 at 2.49, 2 at 2.52 and 2 at 2.62 Å) and 5 Al (1 at 2.74, 2 at 2.78 and 2 at 2.86 Å)"}, "lowest_mixture_of_other_formulas": [{"formula": "Ca2Ir3Al9", "space_group": "Cmcm", "share_of_atoms": 0.444, "formation_energy_eV_per_atom": -0.805}, {"formula": "IrAl", "space_group": "Pm-3m", "share_of_atoms": 0.402, "formation_energy_eV_per_atom": -1.037, "structure_is_from": "the Materials Project"}, {"formula": "Ca6Ir7Al16", "space_group": "Fm-3m", "share_of_atoms": 0.153, "formation_energy_eV_per_atom": -0.821, "structure_is_by_analogy": true}], "energy_above_that_mixture_meV_per_atom": 56}, "structure": {"cell": {"a": 9.834, "c": 4.079}, "sites": [["Ca", "1a", 0, 0, 0], ["Ca", "1d", "1/3", "2/3", 0.5], ["Ir", "1e", "2/3", "1/3", 0], ["Ir", "3j", 0.0181, 0.4621, 0], ["Ir", "3k", 0.263, 0.2584, 0.5], ["Al", "3j", 0.1645, 0.7664, 0], ["Al", "3j", 0.3794, 0.21, 0], ["Al", "3k", 0.0136, 0.2772, 0.5], ["Al", "3k", 0.5553, 0.4148, 0.5]], "relaxed_in": "r²SCAN", "before_relaxation": {"source": "a calculated one from the Alexandria database", "space_group": "P-6", "cell": {"a": 9.919, "c": 4.098}, "sites": [["Ca", "1a", 0, 0, 0], ["Ca", "1d", "1/3", "2/3", 0.5], ["Ir", "1e", "2/3", "1/3", 0], ["Ir", "3j", 0.0193, 0.4598, 0], ["Ir", "3k", 0.2599, 0.2539, 0.5], ["Al", "3j", 0.1621, 0.7639, 0], ["Al", "3j", 0.3788, 0.2082, 0], ["Al", "3k", 0.0142, 0.2779, 0.5], ["Al", "3k", 0.5525, 0.4129, 0.5]]}}, "notes_on_the_results": {"notes": ["No lower state came from starting with parallel spins."]}, "run_times": {"relaxation_and_ground_state": ["The learned potential PET-MAD, first guess at the structure, which DFT may not use (21 atoms): 17 s on 4 vCPUs (Intel Xeon).", "Our DFT code, r²SCAN single point, 2 runs (21 atoms): 19 s (144 k-points, light settings) and 39 s (54 k-points, spin-polarised) on 4 vCPUs (Intel Xeon).", "Our DFT code, r²SCAN single point, 3 runs (21 atoms): from 7 s (144 k-points, spin-polarised, light settings) to 17 s (300 k-points) on 16 vCPUs (AMD EPYC), summing to 35 s.", "Our DFT code, r²SCAN relaxation (21 atoms, 144 k-points, 6 steps): 16 s on 16 vCPUs (AMD EPYC).", "Our DFT code, r²SCAN single point with band energies (21 atoms, 160 k-points, bands at 109 k-points): 22 s on 16 vCPUs (AMD EPYC).", "Our DFT code, r²SCAN single point with density of states (21 atoms, 63 k-points, 504-point k-mesh for the density of states): 15 s on 16 vCPUs (AMD EPYC).", "Our DFT code, r²SCAN+SOC single point with density of states (21 atoms, 63 k-points, 504-point k-mesh for the density of states): 42 s on 16 vCPUs (AMD EPYC).", "Together these used 40 vCPU-minutes."]}}